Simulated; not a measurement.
{"material": "YIr₂ on c-BN(110)", "family": "contacts to nitride semiconductors", "design": {"semiconductor": "c-BN", "face": "(110)", "contact": "YIr2"}, "name": "YIr₂ on c-BN(110)", "semiconductor": "c-BN", "semiconductor_face": "(110)", "contact": "YIr2", "contact_structure": "relaxed from COD 2310885", "contact_space_group": "Fd-3m", "spin": "none, so any magnetic order is left out", "terminating_element": null, "segregated_element": null, "method": "Periodic cells of alternating semiconductor and contact, each with two interfaces and its own orientation of the contact, which takes the strain. The learned potential PET-MAD chose each cell's endings and arrangement. Our DFT code then relaxed all but the semiconductor's middle in r²SCAN (PAW, 480 eV). A barrier joins r²SCAN's Fermi level to the bulk's HSE06 band edges through the electrostatic potential in that middle, with spin–orbit coupling in the valence edge. It and the interface energy are means of the cell's two interfaces. The interface energy is against the bulk semiconductor and the strained contact, whose strain energy is the learned potential's, at the chemical potentials given, which are in the middle of any range that is left free, and against the pure element for any added atoms. That with no reservoir has each cell at the potentials that favour it least, of those that the two crystals allow. A relaxation has settled once its forces are under 0.12 eV/Å and the next step promises under 0.03 eV, or once they are under 0.35 eV/Å and two steps have gained under 0.03 eV.", "check_against_measurements": {"summary": "This method failed its comparison with measurements on such contacts. Against published electron barriers of 13 contacts on GaN and AlN, it was 1.16 eV off (root mean square), though studies of n-type and p-type layers differ by more than that among themselves. Within one study, the difference between two contacts was 1.00 eV off, which is worse than the 0.42 eV of predicting none. AlGaN₂, BN, most compounds and interface energies are unchecked. That comparison came before the search was made to favour stoichiometric faces, and a rerun of most of its cases was still worse than predicting none. The calculated gaps of GaN and AlN are 3.15 and 5.61 eV, against a measured 3.43 (Liu et al., MRS Proceedings) and 6.02 (Physical Review B 82, 075208, 2010). So these values are this method's, and aren't known to be a real contact's.", "properties": {}}, "notes": ["every interface is clean and at 0 K; the search lets the outer 3 to 4 Å of each crystal mix, which for a reactive metal can take up most or all of the contact, as that may be only 11 Å thick", "the search is short and can miss the lowest arrangement, and the barriers have no image lowering or band bending", "the k-mesh is shifted to leave out the zone's centre, so states at a band's very edge aren't sampled; a negative barrier means that the Fermi level lies in the band, and its size is rough", "VASP supplied the band edges' small steps from the k-mesh to the true extrema, and the spin–orbit shift", "in choosing the cells, any more or less N than a stoichiometric face has was priced at whichever end of the semiconductor's range of chemical potentials favours it least"], "electron_barrier_eV": 2.33, "hole_barrier_eV": 3.46, "hse06_band_gap_eV": 5.78, "interface_energy_J_per_m2": 3.92, "interface_energy_with_no_reservoir_J_per_m2": 4.23, "values_are": "means over the cells", "cells_without_a_result": 0, "barrier_standard_error_eV": 0.19, "barrier_standard_error_is": "from these cells' scatter", "chemical_potentials_against_the_elements_eV": {"B": -1.32, "N": -1.32, "Y": -1.33, "Ir": -0.66}, "cells": [{"contact_face": "(100)", "contact_strains_percent": [1.7, -4.2], "area_angstrom2": 55.4, "formula": "B90Ir26N90Y15", "electron_barrier_eV": 2.09, "hole_barrier_eV": 3.7, "interface_energy_J_per_m2": 4.06, "rough_electron_barriers_at_the_semiconductors_upper_and_lower_faces_from_the_field_in_its_middle_eV": [1.94, 2.23], "k_mesh": [4, 4, 1], "largest_force_eV_per_angstrom": 0.343, "relaxation_settled": true, "thickest_mixed_layer_angstrom": 0.0, "contact_atoms": 41, "contact_atoms_over_3.6_angstrom_from_the_semiconductors": 32, "structure_from_the_learned_potential": {"lattice_angstrom": [[0.0, 7.227, 0.0], [-7.665, 0.0, 0.0], [-1.265, 0.394, 34.519]], "species": ["Ir", "Ir", "Ir", "Ir", "Y", "Y", "Ir", "Ir", "Ir", "Ir", "Y", "Y", "Ir", "N", "N", "N", "N", "N", "N", "B", "B", "B", "B", "B", "B", "B", "N", "N", "N", "N", "N", "B", "B", "B", "N", "B", "B", "N", "N", "N", "N", "N", "B", "N", "B", "B", "B", "B", "B", "N", "N", "N", "B", "B", "N", "N", "N", "B", "B", "B", "B", "B", "B", "B", "N", "N", "B", "N", "N", "N", "B", "N", "B", "N", "N", "N", "N", "N", "N", "B", "B", "B", "B", "B", "B", "N", "N", "N", "N", "N", "N", "B", "B", "B", "B", "B", "B", "N", "N", "N", "N", "N", "N", "B", "B", "B", "B", "B", "B", "N", "N", "N", "N", "N", "N", "B", "B", "B", "B", "B", "B", "N", "N", "N", "N", "N", "N", "B", "B", "B", "B", "B", "B", "N", "N", "N", "N", "N", "N", "B", "B", "B", "B", "B", "B", "B", "B", "B", "N", "B", "N", "B", "B", "N", "N", "N", "N", "B", "B", "B", "B", "N", "B", "N", "B", "N", "N", "N", "N", "B", "B", "B", "B", "B", "N", "N", "N", "N", "N", "B", "N", "B", "B", "B", "B", "B", "B", "N", "N", "N", "N", "N", "N", "Y", "Ir", "Y", "Y", "Ir", "Ir", "Ir", "Ir", "Y", "Y", "Ir", "Ir", "Ir", "Ir", "Y", "Y", "Ir", "Ir", "Ir", "Ir", "Y", "Y", "Ir", "Ir", "Ir", "Ir", "Y", "Y"], "cartesian_positions_angstrom": [[-3.536, 2.629, -14.725], [-1.67, 4.445, -14.709], [-5.496, 0.818, -14.669], [-7.335, 6.198, -14.678], [-0.633, 1.741, -13.887], [-4.5, 5.384, -13.84], [-1.635, 6.337, -12.94], [-3.489, 0.785, -12.939], [-7.388, 4.361, -12.87], [-5.39, 2.722, -12.847], [-2.557, 3.608, -11.796], [-6.451, 7.042, -11.688], [-5.229, 4.582, -11.152], [-2.549, 2.612, -9.609], [-2.552, 6.237, -9.598], [-7.65, 6.265, -9.59], [-5.133, 6.288, -9.579], [-0.011, 2.608, -9.584], [-5.109, 2.644, -9.572], [-3.85, 5.483, -9.538], [-6.378, 5.457, -9.453], [-1.278, 5.606, -9.377], [-3.841, 1.951, -9.349], [-1.266, 1.944, -9.323], [-6.393, 1.982, -9.322], [-2.561, 7.188, -8.342], [-3.84, 0.855, -8.345], [-1.268, 4.482, -8.343], [-1.278, 0.849, -8.331], [-6.384, 0.869, -8.315], [-3.838, 4.48, -8.307], [-5.116, -0.023, -8.31], [0.001, 3.597, -8.304], [-7.654, -0.029, -8.305], [-6.388, 4.464, -8.292], [-2.558, 3.614, -8.287], [-5.105, 3.6, -8.268], [-5.11, 6.304, -7.03], [-2.555, 2.694, -7.02], [-2.552, 6.312, -7.031], [-7.662, 6.308, -7.021], [-0.004, 2.703, -7.014], [-3.826, 5.411, -7.008], [-5.112, 2.69, -7.005], [-1.276, 5.418, -6.998], [-6.389, 5.406, -6.997], [-3.834, 1.795, -6.986], [-1.273, 1.798, -6.986], [-6.393, 1.804, -6.975], [-3.828, 0.888, -5.744], [-1.281, 4.507, -5.747], [-3.836, 4.505, -5.744], [-5.105, -0.014, -5.74], [-2.549, -0.01, -5.742], [-6.382, 0.888, -5.742], [-1.272, 0.892, -5.744], [-6.388, 4.505, -5.74], [-2.558, 3.606, -5.727], [-5.11, 3.606, -5.726], [0.006, -0.013, -5.734], [-7.666, 3.609, -5.725], [-3.827, 5.414, -4.457], [-3.836, 1.806, -4.453], [-6.388, 1.803, -4.453], [-0.003, 2.705, -4.466], [-2.554, 6.322, -4.474], [-1.276, 5.418, -4.455], [-2.556, 2.704, -4.466], [-5.106, 6.318, -4.473], [-5.114, 2.709, -4.468], [-6.383, 5.414, -4.456], [-7.661, 6.318, -4.468], [-1.278, 1.803, -4.453], [-1.278, 4.517, -3.194], [-1.278, 0.903, -3.194], [-6.387, 4.517, -3.194], [-6.387, 0.903, -3.194], [-3.832, 4.517, -3.194], [-3.832, 0.903, -3.194], [0.0, 0.0, -3.194], [0.0, 3.613, -3.194], [-5.11, 0.0, -3.194], [-5.11, 3.613, -3.194], [-2.555, 0.0, -3.194], [-2.555, 3.613, -3.194], [0.0, 6.323, -1.916], [0.0, 2.71, -1.916], [-5.11, 6.323, -1.916], [-5.11, 2.71, -1.916], [-2.555, 6.323, -1.916], [-2.555, 2.71, -1.916], [-6.387, 1.807, -1.916], [-6.387, 5.42, -1.916], [-3.832, 1.807, -1.916], [-3.832, 5.42, -1.916], [-1.278, 1.807, -1.916], [-1.278, 5.42, -1.916], [-6.387, 0.903, -0.639], [-6.387, 4.517, -0.639], [-3.832, 0.903, -0.639], [-3.832, 4.517, -0.639], [-1.278, 0.903, -0.639], [-1.278, 4.517, -0.639], [-5.11, 3.613, -0.639], [-5.11, 7.227, -0.639], [-2.555, 3.613, -0.639], [-2.555, 7.227, -0.639], [0.0, 3.613, -0.639], [0.0, 7.227, -0.639], [-5.11, 2.71, 0.639], [-5.11, 6.323, 0.639], [-2.555, 2.71, 0.639], [-2.555, 6.323, 0.639], [-7.665, 2.71, 0.639], [-7.665, 6.323, 0.639], [-3.832, 5.42, 0.639], [-3.832, 1.807, 0.639], [-1.278, 5.42, 0.639], [-1.278, 1.807, 0.639], [-6.387, 5.42, 0.639], [-6.387, 1.807, 0.639], [-3.832, 4.517, 1.916], [-3.832, 0.903, 1.916], [-1.278, 4.517, 1.916], [-1.278, 0.903, 1.916], [-6.387, 4.517, 1.916], [-6.387, 0.903, 1.916], [-2.555, 0.0, 1.916], [-2.555, 3.613, 1.916], [0.0, 0.0, 1.916], [0.0, 3.613, 1.916], [-5.11, 0.0, 1.916], [-5.11, 3.613, 1.916], [-2.555, 6.323, 3.194], [-2.555, 2.71, 3.194], [0.0, 6.323, 3.194], [0.0, 2.71, 3.194], [-5.11, 6.323, 3.194], [-5.11, 2.71, 3.194], [-1.278, 1.807, 3.194], [-1.278, 5.42, 3.194], [-6.387, 1.807, 3.194], [-6.387, 5.42, 3.194], [-3.832, 1.807, 3.194], [-3.832, 5.42, 3.194], [-7.66, 3.605, 4.454], [-5.111, 3.603, 4.449], [0.0, -0.015, 4.45], [-6.387, 4.506, 4.474], [-2.56, -0.012, 4.45], [-3.831, 0.893, 4.474], [-2.556, 3.611, 4.451], [-5.106, -0.014, 4.455], [-6.39, 0.888, 4.471], [-1.273, 4.505, 4.475], [-1.28, 0.885, 4.468], [-3.838, 4.506, 4.475], [-6.393, 1.796, 5.705], [-3.832, 1.802, 5.709], [-1.282, 5.41, 5.714], [-1.284, 1.792, 5.706], [-5.117, 2.689, 5.741], [-6.384, 5.396, 5.733], [-0.001, 6.3, 5.745], [-3.831, 5.396, 5.738], [-0.007, 2.693, 5.756], [-2.554, 2.698, 5.747], [-5.108, 6.302, 5.754], [-2.557, 6.305, 5.751], [-0.001, 7.195, 7.006], [-5.107, 3.599, 7.013], [-5.105, -0.01, 7.013], [-7.663, 3.618, 7.016], [-2.571, -0.02, 7.027], [-3.835, 0.869, 7.044], [-1.283, 0.851, 7.045], [-6.39, 0.863, 7.054], [-6.384, 4.461, 7.049], [-3.836, 4.471, 7.06], [-2.564, 3.598, 7.044], [-1.285, 4.47, 7.07], [-6.382, 1.987, 8.043], [-3.827, 1.974, 8.056], [-1.283, 1.952, 8.051], [-1.295, 5.582, 8.079], [-3.869, 5.476, 8.235], [-6.359, 5.41, 8.264], [-5.126, 6.307, 8.272], [-0.014, 6.236, 8.293], [-5.108, 2.619, 8.307], [-2.545, 2.603, 8.321], [-2.563, 6.262, 8.338], [-0.007, 2.61, 8.385], [-6.655, 0.116, 10.056], [-5.076, 4.882, 10.101], [-3.097, 6.903, 10.642], [-0.073, 3.852, 10.906], [-5.03, 3.129, 12.009], [-2.914, 4.592, 12.106], [-0.864, 6.537, 12.138], [-6.965, 1.242, 12.411], [-5.692, 5.77, 12.999], [-2.047, 2.051, 13.125], [-4.766, 1.236, 13.908], [-2.938, 6.538, 13.925], [-0.988, 4.741, 13.986], [-6.645, 3.13, 14.086], [-0.034, 0.281, 15.067], [-3.868, 3.912, 15.004], [-2.868, 1.167, 15.902], [-6.763, 4.862, 15.988], [-0.959, 2.994, 15.966], [-4.807, 6.644, 15.909], [-5.758, 2.111, 16.894], [-1.944, 5.696, 16.908], [-0.999, 1.18, 17.882], [-4.811, 4.823, 17.827], [-2.899, 3.008, 17.841], [-6.709, 6.664, 17.864], [0.006, 3.919, 18.818], [-3.842, 0.316, 18.762]]}, "structure_relaxed_in_r2scan": {"lattice_angstrom": [[0.0, 7.227, 0.0], [-7.665, 0.0, 0.0], [-1.33, 0.337, 34.551]], "species": ["Ir", "Ir", "Ir", "Ir", "Y", "Y", "Ir", "Ir", "Ir", "Ir", "Y", "Y", "Ir", "N", "N", "N", "N", "N", "N", "B", "B", "B", "B", "B", "B", "B", "N", "N", "N", "N", "N", "B", "B", "B", "N", "B", "B", "N", "N", "N", "N", "N", "B", "N", "B", "B", "B", "B", "B", "N", "N", "N", "B", "B", "N", "N", "N", "B", "B", "B", "B", "B", "B", "B", "N", "N", "B", "N", "N", "N", "B", "N", "B", "N", "N", "N", "N", "N", "N", "B", "B", "B", "B", "B", "B", "N", "N", "N", "N", "N", "N", "B", "B", "B", "B", "B", "B", "N", "N", "N", "N", "N", "N", "B", "B", "B", "B", "B", "B", "N", "N", "N", "N", "N", "N", "B", "B", "B", "B", "B", "B", "N", "N", "N", "N", "N", "N", "B", "B", "B", "B", "B", "B", "N", "N", "N", "N", "N", "N", "B", "B", "B", "B", "B", "B", "B", "B", "B", "N", "B", "N", "B", "B", "N", "N", "N", "N", "B", "B", "B", "B", "N", "B", "N", "B", "N", "N", "N", "N", "B", "B", "B", "B", "B", "N", "N", "N", "N", "N", "B", "N", "B", "B", "B", "B", "B", "B", "N", "N", "N", "N", "N", "N", "Y", "Ir", "Y", "Y", "Ir", "Ir", "Ir", "Ir", "Y", "Y", "Ir", "Ir", "Ir", "Ir", "Y", "Y", "Ir", "Ir", "Ir", "Ir", "Y", "Y", "Ir", "Ir", "Ir", "Ir", "Y", "Y"], "cartesian_positions_angstrom": [[-3.44, 2.68, -14.815], [-1.6, 4.532, -14.783], [-5.41, 0.897, -14.707], [-7.237, 6.226, -14.785], [-0.531, 1.809, -13.951], [-4.388, 5.479, -13.863], [-1.515, 6.467, -13.006], [-3.378, 0.888, -12.968], [-7.362, 4.384, -12.928], [-5.27, 2.836, -12.918], [-2.475, 3.59, -11.873], [-6.467, 7.052, -11.773], [-5.219, 4.672, -11.217], [-2.553, 2.656, -9.593], [-2.55, 6.272, -9.596], [-7.645, 6.312, -9.587], [-5.13, 6.334, -9.583], [-0.014, 2.642, -9.564], [-5.112, 2.654, -9.538], [-3.852, 5.501, -9.607], [-6.368, 5.48, -9.509], [-1.273, 5.655, -9.401], [-3.842, 1.968, -9.36], [-1.272, 1.958, -9.342], [-6.395, 2.002, -9.317], [-2.56, 7.21, -8.37], [-3.83, 0.889, -8.33], [-1.273, 4.522, -8.344], [-1.279, 0.881, -8.32], [-6.383, 0.895, -8.306], [-3.831, 4.51, -8.319], [-5.109, -0.0, -8.351], [0.0, 3.636, -8.339], [-7.652, 0.002, -8.339], [-6.393, 4.501, -8.296], [-2.56, 3.647, -8.336], [-5.106, 3.642, -8.312], [-5.111, 6.327, -7.03], [-2.553, 2.717, -7.029], [-2.558, 6.319, -7.026], [-7.662, 6.325, -7.023], [-0.002, 2.714, -7.015], [-3.836, 5.419, -7.035], [-5.109, 2.707, -7.01], [-1.279, 5.434, -7.013], [-6.384, 5.417, -7.019], [-3.831, 1.81, -7.008], [-1.276, 1.812, -7.006], [-6.388, 1.815, -6.992], [-3.833, 0.905, -5.747], [-1.278, 4.523, -5.746], [-3.83, 4.52, -5.745], [-5.11, -0.004, -5.754], [-2.557, -0.004, -5.758], [-6.385, 0.905, -5.741], [-1.28, 0.905, -5.748], [-6.388, 4.518, -5.738], [-2.556, 3.62, -5.745], [-5.106, 3.621, -5.745], [0.002, 0.005, -5.752], [-7.665, 3.621, -5.746], [-3.83, 5.421, -4.473], [-3.832, 1.814, -4.466], [-6.388, 1.814, -4.464], [-0.002, 2.717, -4.468], [-2.556, 6.332, -4.469], [-1.277, 5.429, -4.468], [-2.552, 2.713, -4.466], [-5.107, 6.327, -4.468], [-5.11, 2.716, -4.467], [-6.388, 5.424, -4.471], [-7.664, 6.334, -4.472], [-1.276, 1.81, -4.468], [-1.278, 4.517, -3.194], [-1.278, 0.903, -3.194], [-6.387, 4.517, -3.194], [-6.387, 0.903, -3.194], [-3.832, 4.517, -3.194], [-3.832, 0.903, -3.194], [0.0, 0.0, -3.194], [0.0, 3.613, -3.194], [-5.11, 0.0, -3.194], [-5.11, 3.613, -3.194], [-2.555, 0.0, -3.194], [-2.555, 3.613, -3.194], [0.0, 6.323, -1.916], [0.0, 2.71, -1.916], [-5.11, 6.323, -1.916], [-5.11, 2.71, -1.916], [-2.555, 6.323, -1.916], [-2.555, 2.71, -1.916], [-6.387, 1.807, -1.916], [-6.387, 5.42, -1.916], [-3.832, 1.807, -1.916], [-3.832, 5.42, -1.916], [-1.278, 1.807, -1.916], [-1.278, 5.42, -1.916], [-6.387, 0.903, -0.639], [-6.387, 4.517, -0.639], [-3.832, 0.903, -0.639], [-3.832, 4.517, -0.639], [-1.278, 0.903, -0.639], [-1.278, 4.517, -0.639], [-5.11, 3.613, -0.639], [-5.11, 7.227, -0.639], [-2.555, 3.613, -0.639], [-2.555, 7.227, -0.639], [0.0, 3.613, -0.639], [0.0, 7.227, -0.639], [-5.11, 2.71, 0.639], [-5.11, 6.323, 0.639], [-2.555, 2.71, 0.639], [-2.555, 6.323, 0.639], [-7.665, 2.71, 0.639], [-7.665, 6.323, 0.639], [-3.832, 5.42, 0.639], [-3.832, 1.807, 0.639], [-1.278, 5.42, 0.639], [-1.278, 1.807, 0.639], [-6.387, 5.42, 0.639], [-6.387, 1.807, 0.639], [-3.832, 4.517, 1.916], [-3.832, 0.903, 1.916], [-1.278, 4.517, 1.916], [-1.278, 0.903, 1.916], [-6.387, 4.517, 1.916], [-6.387, 0.903, 1.916], [-2.555, 0.0, 1.916], [-2.555, 3.613, 1.916], [0.0, 0.0, 1.916], [0.0, 3.613, 1.916], [-5.11, 0.0, 1.916], [-5.11, 3.613, 1.916], [-2.555, 6.323, 3.194], [-2.555, 2.71, 3.194], [0.0, 6.323, 3.194], [0.0, 2.71, 3.194], [-5.11, 6.323, 3.194], [-5.11, 2.71, 3.194], [-1.278, 1.807, 3.194], [-1.278, 5.42, 3.194], [-6.387, 1.807, 3.194], [-6.387, 5.42, 3.194], [-3.832, 1.807, 3.194], [-3.832, 5.42, 3.194], [-7.663, 3.613, 4.476], [-5.11, 3.61, 4.47], [-0.001, -0.013, 4.473], [-6.387, 4.508, 4.469], [-2.556, -0.013, 4.477], [-3.83, 0.89, 4.464], [-2.558, 3.609, 4.478], [-5.111, -0.012, 4.473], [-6.392, 0.894, 4.462], [-1.278, 4.507, 4.467], [-1.278, 0.893, 4.469], [-3.833, 4.51, 4.469], [-6.388, 1.807, 5.722], [-3.831, 1.803, 5.719], [-1.28, 5.407, 5.733], [-1.282, 1.804, 5.73], [-5.108, 2.704, 5.734], [-6.382, 5.402, 5.758], [-0.003, 6.302, 5.739], [-3.836, 5.404, 5.764], [-0.004, 2.708, 5.757], [-2.556, 2.706, 5.75], [-5.109, 6.315, 5.743], [-2.554, 6.307, 5.752], [0.007, 7.211, 7.03], [-5.106, 3.619, 7.057], [-5.113, 0.016, 7.032], [-7.655, 3.628, 7.069], [-2.561, -0.007, 7.057], [-3.824, 0.883, 7.026], [-1.272, 0.879, 7.044], [-6.399, 0.893, 7.024], [-6.38, 4.487, 7.055], [-3.842, 4.506, 7.065], [-2.571, 3.633, 7.079], [-1.283, 4.504, 7.08], [-6.372, 1.988, 8.063], [-3.828, 1.987, 8.049], [-1.286, 1.967, 8.082], [-1.292, 5.625, 8.098], [-3.895, 5.494, 8.314], [-6.316, 5.422, 8.31], [-5.125, 6.372, 8.245], [-0.006, 6.266, 8.268], [-5.101, 2.634, 8.277], [-2.55, 2.638, 8.287], [-2.562, 6.298, 8.335], [-0.002, 2.642, 8.362], [-6.688, -0.012, 10.106], [-4.999, 4.883, 10.178], [-3.082, 6.925, 10.66], [-0.008, 3.776, 10.927], [-4.961, 3.15, 12.076], [-2.845, 4.612, 12.099], [-0.865, 6.57, 12.147], [-6.882, 1.283, 12.378], [-5.68, 5.777, 13.056], [-1.997, 2.061, 13.13], [-4.738, 1.265, 13.944], [-2.883, 6.54, 13.96], [-0.921, 4.796, 14.009], [-6.636, 3.084, 14.128], [0.006, 0.297, 15.074], [-3.822, 3.921, 15.005], [-2.843, 1.185, 15.904], [-6.718, 4.874, 15.973], [-0.918, 2.997, 15.945], [-4.753, 6.638, 15.892], [-5.719, 2.117, 16.898], [-1.901, 5.693, 16.91], [-0.963, 1.182, 17.866], [-4.78, 4.84, 17.822], [-2.858, 3.012, 17.841], [-6.653, 6.674, 17.872], [0.068, 3.93, 18.814], [-3.807, 0.322, 18.767]]}}, {"contact_face": "(110)", "contact_strains_percent": [-4.2, -4.2], "area_angstrom2": 36.9, "formula": "B60Ir17N60Y10", "electron_barrier_eV": 2.2, "hole_barrier_eV": 3.58, "interface_energy_J_per_m2": 3.68, "rough_electron_barriers_at_the_semiconductors_upper_and_lower_faces_from_the_field_in_its_middle_eV": [2.1, 2.3], "k_mesh": [6, 4, 1], "largest_force_eV_per_angstrom": 0.204, "relaxation_settled": true, "thickest_mixed_layer_angstrom": 0.0, "contact_atoms": 27, "contact_atoms_over_3.6_angstrom_from_the_semiconductors": 20, "structure_from_the_learned_potential": {"lattice_angstrom": [[5.11, 0.0, 0.0], [0.0, 7.227, 0.0], [0.385, -3.488, 33.254]], "species": ["Y", "Y", "Ir", "Ir", "Ir", "Ir", "Y", "Y", "Ir", "Ir", "N", "N", "B", "N", "B", "N", "B", "B", "N", "N", "B", "B", "B", "N", "N", "B", "N", "N", "N", "B", "N", "B", "B", "B", "N", "N", "B", "B", "B", "N", "B", "N", "N", "N", "N", "N", "B", "B", "B", "B", "N", "N", "N", "N", "B", "B", "B", "B", "N", "N", "N", "N", "B", "B", "B", "B", "N", "N", "N", "N", "B", "B", "B", "B", "N", "N", "N", "N", "B", "B", "B", "B", "N", "N", "N", "N", "B", "B", "B", "B", "N", "N", "N", "N", "B", "B", "B", "B", "B", "B", "B", "B", "N", "N", "N", "N", "B", "B", "B", "N", "B", "N", "N", "N", "B", "N", "B", "B", "N", "B", "N", "N", "B", "B", "N", "B", "N", "B", "N", "N", "Ir", "Y", "Y", "Ir", "Ir", "Ir", "Ir", "Y", "Y", "Ir", "Ir", "Ir", "Ir", "Y", "Y", "Ir", "Ir"], "cartesian_positions_angstrom": [[1.237, 3.281, -14.539], [3.79, 1.454, -14.502], [2.524, 6.02, -14.391], [5.072, 5.967, -14.298], [1.248, 0.742, -13.115], [3.76, 4.048, -13.094], [1.344, 5.005, -11.902], [3.885, 7.031, -11.709], [0.021, 2.499, -11.651], [2.567, 2.171, -11.455], [2.561, 6.106, -9.687], [5.105, 6.121, -9.682], [3.799, 1.914, -9.533], [5.109, 2.67, -9.518], [1.296, 1.918, -9.495], [2.547, 2.721, -9.445], [3.834, 5.467, -9.337], [1.277, 5.512, -9.302], [3.833, 0.829, -8.387], [1.278, 0.833, -8.379], [0.003, -0.01, -8.305], [2.555, -0.007, -8.299], [0.008, 3.597, -8.295], [3.842, 4.474, -8.27], [1.283, 4.48, -8.263], [2.563, 3.614, -8.251], [0.006, 2.68, -7.037], [2.558, 6.308, -7.035], [5.109, 6.319, -7.033], [3.84, 1.785, -7.011], [2.558, 2.674, -7.01], [1.279, 1.785, -7.001], [3.84, 5.416, -6.976], [1.273, 5.418, -6.973], [3.834, 0.887, -5.755], [1.281, 0.891, -5.752], [2.555, -0.001, -5.736], [0.001, 3.598, -5.734], [0.006, -0.001, -5.73], [3.834, 4.503, -5.744], [2.561, 3.595, -5.724], [1.282, 4.504, -5.736], [2.562, 6.323, -4.478], [5.112, 6.316, -4.473], [5.109, 2.7, -4.474], [2.552, 2.698, -4.469], [3.832, 1.797, -4.456], [1.276, 1.797, -4.457], [3.835, 5.413, -4.454], [1.285, 5.419, -4.448], [3.832, 4.517, -3.194], [3.832, 0.903, -3.194], [1.278, 4.517, -3.194], [1.278, 0.903, -3.194], [0.0, 0.0, -3.194], [0.0, 3.613, -3.194], [2.555, 0.0, -3.194], [2.555, 3.613, -3.194], [0.0, 6.323, -1.916], [0.0, 2.71, -1.916], [2.555, 6.323, -1.916], [2.555, 2.71, -1.916], [1.278, 1.807, -1.916], [1.278, 5.42, -1.916], [3.832, 1.807, -1.916], [3.832, 5.42, -1.916], [1.278, 0.903, -0.639], [1.278, 4.517, -0.639], [3.832, 0.903, -0.639], [3.832, 4.517, -0.639], [2.555, 3.613, -0.639], [2.555, 7.227, -0.639], [5.11, 3.613, -0.639], [5.11, 7.227, -0.639], [2.555, 2.71, 0.639], [2.555, 6.323, 0.639], [0.0, 2.71, 0.639], [0.0, 6.323, 0.639], [3.832, 5.42, 0.639], [3.832, 1.807, 0.639], [1.278, 5.42, 0.639], [1.278, 1.807, 0.639], [3.832, 4.517, 1.916], [3.832, 0.903, 1.916], [1.278, 4.517, 1.916], [1.278, 0.903, 1.916], [0.0, 0.0, 1.916], [0.0, 3.613, 1.916], [2.555, 0.0, 1.916], [2.555, 3.613, 1.916], [0.0, 6.323, 3.194], [0.0, 2.71, 3.194], [2.555, 6.323, 3.194], [2.555, 2.71, 3.194], [1.278, 1.807, 3.194], [1.278, 5.42, 3.194], [3.832, 1.807, 3.194], [3.832, 5.42, 3.194], [2.554, 3.621, 4.438], [-0.004, -0.003, 4.448], [2.553, -0.008, 4.453], [0.001, 3.607, 4.456], [1.275, 4.509, 4.48], [1.276, 0.897, 4.47], [3.827, 0.902, 4.474], [3.833, 4.508, 4.481], [3.838, 1.803, 5.713], [1.27, 5.42, 5.711], [1.268, 1.799, 5.718], [2.553, 6.289, 5.743], [3.836, 5.416, 5.719], [-0.002, 6.299, 5.75], [-0.002, 2.697, 5.757], [2.552, 2.7, 5.77], [2.547, 3.72, 6.876], [3.824, 0.86, 6.986], [2.55, 7.192, 6.997], [0.002, 0.013, 7.003], [1.286, 0.884, 7.011], [5.098, 3.554, 7.064], [3.819, 4.441, 7.119], [1.272, 4.437, 7.12], [3.823, 1.812, 8.115], [1.3, 1.871, 8.152], [-0.007, 6.319, 8.192], [1.255, 5.544, 8.238], [2.542, 6.309, 8.259], [3.843, 5.532, 8.295], [5.098, 2.531, 8.374], [2.582, 2.225, 8.735], [5.078, 5.78, 10.244], [2.296, 0.106, 10.315], [4.036, 3.238, 10.494], [1.47, 4.539, 11.902], [4.401, 0.459, 11.916], [2.832, 2.418, 12.942], [0.308, 2.546, 13.21], [4.089, 5.149, 13.27], [1.586, 7.053, 13.454], [4.13, 0.794, 14.669], [1.64, 4.233, 14.653], [2.883, 6.12, 16.066], [0.315, 6.102, 15.954], [4.16, 3.408, 16.016], [1.598, 1.629, 16.083], [1.578, 4.276, 17.411], [4.184, 0.728, 17.417]]}, "structure_relaxed_in_r2scan": {"lattice_angstrom": [[5.11, 0.0, 0.0], [0.0, 7.227, 0.0], [0.404, -2.821, 33.424]], "species": ["Y", "Y", "Ir", "Ir", "Ir", "Ir", "Y", "Y", "Ir", "Ir", "N", "N", "B", "N", "B", "N", "B", "B", "N", "N", "B", "B", "B", "N", "N", "B", "N", "N", "N", "B", "N", "B", "B", "B", "N", "N", "B", "B", "B", "N", "B", "N", "N", "N", "N", "N", "B", "B", "B", "B", "N", "N", "N", "N", "B", "B", "B", "B", "N", "N", "N", "N", "B", "B", "B", "B", "N", "N", "N", "N", "B", "B", "B", "B", "N", "N", "N", "N", "B", "B", "B", "B", "N", "N", "N", "N", "B", "B", "B", "B", "N", "N", "N", "N", "B", "B", "B", "B", "B", "B", "B", "B", "N", "N", "N", "N", "B", "B", "B", "N", "B", "N", "N", "N", "B", "N", "B", "B", "N", "B", "N", "N", "B", "B", "N", "B", "N", "B", "N", "N", "Ir", "Y", "Y", "Ir", "Ir", "Ir", "Ir", "Y", "Y", "Ir", "Ir", "Ir", "Ir", "Y", "Y", "Ir", "Ir"], "cartesian_positions_angstrom": [[1.252, 2.798, -14.514], [3.809, 0.953, -14.535], [2.522, 5.491, -14.504], [5.084, 5.425, -14.248], [1.277, 0.168, -13.201], [3.702, 3.613, -13.035], [1.218, 4.348, -11.633], [3.76, 6.568, -11.783], [-0.111, 1.789, -11.816], [2.391, 1.758, -11.554], [2.562, 6.139, -9.623], [5.088, 6.152, -9.629], [3.831, 1.998, -9.63], [5.13, 2.782, -9.548], [1.292, 1.958, -9.604], [2.549, 2.798, -9.532], [3.829, 5.474, -9.304], [1.268, 5.541, -9.287], [3.833, 0.899, -8.397], [1.276, 0.888, -8.391], [-0.004, 0.026, -8.366], [2.555, 0.03, -8.366], [0.004, 3.612, -8.292], [3.833, 4.491, -8.225], [1.274, 4.514, -8.227], [2.551, 3.628, -8.284], [0.003, 2.693, -7.023], [2.556, 6.343, -7.032], [5.105, 6.341, -7.029], [3.832, 1.805, -7.043], [2.55, 2.695, -7.02], [1.276, 1.796, -7.043], [3.83, 5.436, -6.983], [1.275, 5.443, -6.979], [3.83, 0.906, -5.752], [1.276, 0.903, -5.753], [2.554, 0.009, -5.755], [-0.004, 3.604, -5.746], [-0.003, 0.01, -5.755], [3.832, 4.519, -5.733], [2.553, 3.609, -5.744], [1.272, 4.517, -5.734], [2.552, 6.328, -4.472], [5.108, 6.327, -4.472], [5.111, 2.712, -4.47], [2.553, 2.711, -4.471], [3.832, 1.813, -4.47], [1.277, 1.809, -4.472], [3.83, 5.424, -4.463], [1.275, 5.422, -4.464], [3.832, 4.517, -3.194], [3.832, 0.903, -3.194], [1.278, 4.517, -3.194], [1.278, 0.903, -3.194], [0.0, 0.0, -3.194], [0.0, 3.613, -3.194], [2.555, 0.0, -3.194], [2.555, 3.613, -3.194], [0.0, 6.323, -1.916], [0.0, 2.71, -1.916], [2.555, 6.323, -1.916], [2.555, 2.71, -1.916], [1.278, 1.807, -1.916], [1.278, 5.42, -1.916], [3.832, 1.807, -1.916], [3.832, 5.42, -1.916], [1.278, 0.903, -0.639], [1.278, 4.517, -0.639], [3.832, 0.903, -0.639], [3.832, 4.517, -0.639], [2.555, 3.613, -0.639], [2.555, 7.227, -0.639], [5.11, 3.613, -0.639], [5.11, 7.227, -0.639], [2.555, 2.71, 0.639], [2.555, 6.323, 0.639], [0.0, 2.71, 0.639], [0.0, 6.323, 0.639], [3.832, 5.42, 0.639], [3.832, 1.807, 0.639], [1.278, 5.42, 0.639], [1.278, 1.807, 0.639], [3.832, 4.517, 1.916], [3.832, 0.903, 1.916], [1.278, 4.517, 1.916], [1.278, 0.903, 1.916], [0.0, 0.0, 1.916], [0.0, 3.613, 1.916], [2.555, 0.0, 1.916], [2.555, 3.613, 1.916], [0.0, 6.323, 3.194], [0.0, 2.71, 3.194], [2.555, 6.323, 3.194], [2.555, 2.71, 3.194], [1.278, 1.807, 3.194], [1.278, 5.42, 3.194], [3.832, 1.807, 3.194], [3.832, 5.42, 3.194], [2.55, 3.624, 4.471], [0.001, -0.008, 4.47], [2.557, -0.008, 4.469], [-0.004, 3.62, 4.47], [1.271, 4.517, 4.478], [1.279, 0.901, 4.47], [3.834, 0.903, 4.464], [3.829, 4.518, 4.477], [3.829, 1.818, 5.712], [1.276, 5.41, 5.769], [1.281, 1.826, 5.719], [2.549, 6.315, 5.744], [3.829, 5.416, 5.764], [0.0, 6.313, 5.743], [-0.002, 2.718, 5.742], [2.558, 2.726, 5.75], [2.556, 3.638, 7.075], [3.826, 0.882, 6.985], [2.549, 7.211, 7.03], [0.002, 0.026, 7.023], [1.281, 0.908, 7.01], [5.103, 3.624, 7.069], [3.832, 4.494, 7.089], [1.27, 4.482, 7.094], [3.838, 1.91, 8.028], [1.281, 1.957, 8.069], [-0.004, 6.36, 8.202], [1.239, 5.531, 8.296], [2.553, 6.331, 8.252], [3.866, 5.554, 8.29], [5.098, 2.587, 8.323], [2.58, 2.583, 8.369], [5.23, 5.609, 10.224], [2.564, -0.346, 10.458], [3.94, 3.28, 10.496], [1.508, 4.598, 12.052], [4.432, 0.635, 12.06], [2.92, 2.61, 13.119], [0.357, 2.646, 13.474], [4.176, 5.299, 13.342], [1.662, 7.237, 13.576], [4.151, 0.965, 14.884], [1.683, 4.435, 14.774], [2.904, 6.28, 16.275], [0.332, 6.256, 16.057], [4.188, 3.615, 16.147], [1.637, 1.798, 16.244], [1.598, 4.455, 17.566], [4.233, 0.887, 17.585]]}}, {"contact_face": "(100)", "contact_strains_percent": [1.7, -4.2], "area_angstrom2": 55.4, "formula": "B90Ir31N90Y15", "electron_barrier_eV": 2.69, "hole_barrier_eV": 3.09, "interface_energy_J_per_m2": 4.03, "rough_electron_barriers_at_the_semiconductors_upper_and_lower_faces_from_the_field_in_its_middle_eV": [2.5, 2.88], "k_mesh": [6, 4, 1], "largest_force_eV_per_angstrom": 0.186, "relaxation_settled": true, "thickest_mixed_layer_angstrom": 0.0, "contact_atoms": 46, "contact_atoms_over_3.6_angstrom_from_the_semiconductors": 34, "structure_from_the_learned_potential": {"lattice_angstrom": [[5.11, 0.0, 0.0], [0.0, 10.84, 0.0], [1.416, 2.828, 34.96]], "species": ["Ir", "Ir", "Ir", "Ir", "Y", "Y", "Ir", "Ir", "Ir", "Ir", "Y", "N", "N", "N", "B", "N", "B", "B", "B", "N", "N", "B", "B", "N", "N", "B", "B", "N", "B", "N", "B", "B", "N", "N", "B", "N", "N", "N", "B", "B", "B", "B", "N", "N", "B", "B", "N", "B", "N", "N", "B", "N", "N", "B", "B", "N", "B", "N", "B", "N", "N", "N", "N", "N", "N", "B", "B", "B", "B", "B", "B", "N", "N", "N", "N", "N", "N", "B", "B", "B", "B", "B", "B", "N", "N", "N", "N", "N", "N", "B", "B", "B", "B", "B", "B", "N", "N", "N", "N", "N", "N", "B", "B", "B", "B", "B", "B", "N", "N", "N", "N", "N", "N", "B", "B", "B", "B", "B", "B", "N", "N", "N", "N", "N", "N", "B", "B", "B", "B", "B", "B", "B", "B", "N", "N", "N", "B", "N", "N", "N", "B", "B", "B", "N", "B", "N", "B", "B", "N", "B", "N", "N", "N", "B", "B", "B", "B", "N", "N", "B", "N", "B", "N", "B", "B", "N", "N", "B", "B", "N", "N", "B", "B", "N", "N", "N", "N", "B", "B", "B", "B", "N", "B", "N", "B", "B", "B", "N", "N", "N", "N", "Ir", "Ir", "Ir", "Y", "Y", "Ir", "Ir", "Ir", "Ir", "Y", "Y", "Ir", "Ir", "Ir", "Ir", "Y", "Y", "Ir", "Ir", "Ir", "Ir", "Y", "Y", "Ir", "Ir", "Ir", "Ir", "Y", "Y", "Ir", "Ir", "Ir", "Ir", "Y", "Y"], "cartesian_positions_angstrom": [[2.58, 9.849, -12.303], [5.089, 9.846, -12.307], [2.594, 4.356, -12.202], [5.073, 4.362, -12.202], [1.278, 2.048, -10.644], [1.275, 6.256, -10.476], [3.837, 8.395, -10.44], [3.831, 3.041, -10.202], [3.838, 0.27, -10.133], [3.829, 5.786, -9.883], [1.279, 9.613, -9.908], [1.282, 7.909, -8.342], [1.282, 4.476, -8.349], [1.283, 0.886, -8.329], [2.583, 3.736, -8.229], [3.837, 8.068, -8.259], [5.097, 3.732, -8.227], [5.044, 7.19, -8.214], [2.632, 7.187, -8.218], [3.842, 4.543, -8.201], [3.838, 0.943, -8.167], [5.078, 0.167, -8.151], [2.598, 0.167, -8.154], [2.55, 9.902, -7.083], [0.008, 9.897, -7.077], [1.283, 8.97, -7.06], [3.832, 9.026, -7.061], [2.543, 2.727, -7.037], [1.274, 1.831, -7.044], [5.114, 2.729, -7.031], [1.282, 5.394, -7.022], [3.831, 1.886, -7.002], [2.567, 6.267, -6.993], [5.104, 6.268, -6.989], [3.835, 5.412, -6.94], [1.284, 8.12, -5.757], [1.275, 0.901, -5.769], [3.833, 8.122, -5.753], [2.547, -0.004, -5.744], [5.117, -0.005, -5.735], [2.561, 7.21, -5.733], [5.113, 7.214, -5.726], [3.831, 0.899, -5.752], [1.272, 4.51, -5.732], [2.542, 3.617, -5.719], [0.003, 3.62, -5.716], [3.826, 4.499, -5.705], [1.284, 9.033, -4.467], [0.006, 9.933, -4.478], [2.56, 9.937, -4.483], [3.838, 9.031, -4.474], [2.553, 2.704, -4.47], [5.117, 2.706, -4.471], [1.279, 1.802, -4.468], [1.279, 5.425, -4.455], [2.556, 6.325, -4.462], [3.837, 1.808, -4.458], [5.108, 6.321, -4.46], [3.832, 5.42, -4.445], [3.832, 4.517, -3.194], [3.832, 8.13, -3.194], [3.832, 0.903, -3.194], [1.278, 4.517, -3.194], [1.278, 8.13, -3.194], [1.278, 0.903, -3.194], [0.0, 7.227, -3.194], [0.0, 0.0, -3.194], [0.0, 3.613, -3.194], [2.555, 7.227, -3.194], [2.555, 0.0, -3.194], [2.555, 3.613, -3.194], [0.0, 6.323, -1.916], [0.0, 9.936, -1.916], [0.0, 2.71, -1.916], [2.555, 6.323, -1.916], [2.555, 9.936, -1.916], [2.555, 2.71, -1.916], [1.278, 9.033, -1.916], [1.278, 1.807, -1.916], [1.278, 5.42, -1.916], [3.832, 9.033, -1.916], [3.832, 1.807, -1.916], [3.832, 5.42, -1.916], [1.278, 8.13, -0.639], [1.278, 0.903, -0.639], [1.278, 4.517, -0.639], [3.832, 8.13, -0.639], [3.832, 0.903, -0.639], [3.832, 4.517, -0.639], [2.555, 0.0, -0.639], [2.555, 3.613, -0.639], [2.555, 7.227, -0.639], [5.11, 0.0, -0.639], [5.11, 3.613, -0.639], [5.11, 7.227, -0.639], [2.555, 9.936, 0.639], [2.555, 2.71, 0.639], [2.555, 6.323, 0.639], [0.0, 9.936, 0.639], [0.0, 2.71, 0.639], [0.0, 6.323, 0.639], [3.832, 1.807, 0.639], [3.832, 5.42, 0.639], [3.832, 9.033, 0.639], [1.278, 1.807, 0.639], [1.278, 5.42, 0.639], [1.278, 9.033, 0.639], [3.832, 0.903, 1.916], [3.832, 4.517, 1.916], [3.832, 8.13, 1.916], [1.278, 0.903, 1.916], [1.278, 4.517, 1.916], [1.278, 8.13, 1.916], [0.0, 3.613, 1.916], [0.0, 7.227, 1.916], [0.0, 0.0, 1.916], [2.555, 3.613, 1.916], [2.555, 7.227, 1.916], [2.555, 0.0, 1.916], [0.0, 2.71, 3.194], [0.0, 6.323, 3.194], [0.0, 9.936, 3.194], [2.555, 2.71, 3.194], [2.555, 6.323, 3.194], [2.555, 9.936, 3.194], [1.278, 5.42, 3.194], [1.278, 9.033, 3.194], [1.278, 1.807, 3.194], [3.832, 5.42, 3.194], [3.832, 9.033, 3.194], [3.832, 1.807, 3.194], [2.554, 7.227, 4.455], [-0.0, 7.228, 4.454], [1.278, 8.127, 4.467], [3.834, 4.506, 4.467], [3.829, 8.126, 4.464], [-0.002, 0.004, 4.46], [3.827, 0.898, 4.475], [1.278, 0.896, 4.472], [1.274, 4.511, 4.47], [2.554, -0.002, 4.464], [2.552, 3.604, 4.462], [5.113, 3.598, 4.462], [5.111, 6.314, 5.73], [3.83, 5.41, 5.724], [2.553, 6.316, 5.732], [1.28, 5.41, 5.732], [3.83, 9.043, 5.718], [5.106, 9.936, 5.741], [1.275, 9.042, 5.726], [2.552, 9.931, 5.742], [2.553, 2.696, 5.758], [5.108, 2.695, 5.755], [1.276, 1.79, 5.751], [3.832, 1.793, 5.751], [5.106, 7.244, 6.954], [2.546, 7.248, 6.959], [3.823, 4.509, 7.003], [3.826, 8.135, 6.997], [2.55, 3.598, 7.012], [1.269, 8.134, 7.005], [5.106, -0.011, 7.014], [1.272, 4.504, 7.017], [-0.008, 3.594, 7.014], [2.55, -0.013, 7.02], [1.272, 0.878, 7.044], [3.828, 0.881, 7.044], [3.822, 5.462, 8.241], [1.273, 5.443, 8.267], [5.098, 6.323, 8.258], [2.546, 6.336, 8.268], [3.828, 9.032, 8.279], [1.27, 9.025, 8.304], [5.107, 9.884, 8.324], [2.546, 9.891, 8.331], [5.103, 2.662, 8.345], [2.552, 2.658, 8.362], [3.832, 1.782, 8.35], [1.267, 1.763, 8.362], [5.109, 7.385, 9.279], [2.544, 7.369, 9.346], [3.834, 4.527, 9.394], [2.576, 3.752, 9.418], [1.277, 4.497, 9.464], [5.086, 3.722, 9.461], [5.091, 0.033, 9.5], [2.561, 0.052, 9.559], [1.262, 8.006, 9.615], [3.852, 0.835, 9.617], [3.835, 8.036, 9.627], [1.256, 0.812, 9.642], [3.674, 10.038, 11.271], [3.97, 4.14, 11.387], [1.393, 4.647, 11.518], [0.218, 1.662, 11.728], [0.158, 7.302, 12.077], [2.793, 8.62, 13.192], [2.775, 0.473, 13.239], [2.656, 3.103, 13.263], [2.689, 5.924, 13.222], [0.208, 9.991, 14.106], [0.086, 4.46, 14.155], [3.926, 1.784, 15.164], [3.984, 7.287, 15.093], [1.325, 1.775, 15.09], [1.384, 7.239, 15.032], [2.668, 4.541, 16.069], [2.716, 9.936, 16.079], [0.131, 0.457, 17.085], [0.134, 5.899, 17.013], [0.121, 3.172, 17.062], [0.167, 8.595, 17.023], [2.676, 1.817, 17.987], [2.694, 7.241, 17.978], [1.424, 9.906, 18.955], [1.41, 4.563, 18.936], [3.973, 9.898, 18.951], [3.962, 4.584, 18.922], [0.132, 1.806, 19.907], [0.141, 7.225, 19.954], [2.696, 8.638, 20.977], [2.692, 3.232, 20.865], [2.699, 0.429, 20.87], [2.695, 5.835, 20.959], [0.14, 9.919, 21.968], [0.137, 4.477, 21.972]]}, "structure_relaxed_in_r2scan": {"lattice_angstrom": [[5.11, 0.0, 0.0], [0.0, 10.84, 0.0], [1.534, 2.841, 34.928]], "species": ["Ir", "Ir", "Ir", "Ir", "Y", "Y", "Ir", "Ir", "Ir", "Ir", "Y", "N", "N", "N", "B", "N", "B", "B", "B", "N", "N", "B", "B", "N", "N", "B", "B", "N", "B", "N", "B", "B", "N", "N", "B", "N", "N", "N", "B", "B", "B", "B", "N", "N", "B", "B", "N", "B", "N", "N", "B", "N", "N", "B", "B", "N", "B", "N", "B", "N", "N", "N", "N", "N", "N", "B", "B", "B", "B", "B", "B", "N", "N", "N", "N", "N", "N", "B", "B", "B", "B", "B", "B", "N", "N", "N", "N", "N", "N", "B", "B", "B", "B", "B", "B", "N", "N", "N", "N", "N", "N", "B", "B", "B", "B", "B", "B", "N", "N", "N", "N", "N", "N", "B", "B", "B", "B", "B", "B", "N", "N", "N", "N", "N", "N", "B", "B", "B", "B", "B", "B", "B", "B", "N", "N", "N", "B", "N", "N", "N", "B", "B", "B", "N", "B", "N", "B", "B", "N", "B", "N", "N", "N", "B", "B", "B", "B", "N", "N", "B", "N", "B", "N", "B", "B", "N", "N", "B", "B", "N", "N", "B", "B", "N", "N", "N", "N", "B", "B", "B", "B", "N", "B", "N", "B", "B", "B", "N", "N", "N", "N", "Ir", "Ir", "Ir", "Y", "Y", "Ir", "Ir", "Ir", "Ir", "Y", "Y", "Ir", "Ir", "Ir", "Ir", "Y", "Y", "Ir", "Ir", "Ir", "Ir", "Y", "Y", "Ir", "Ir", "Ir", "Ir", "Y", "Y", "Ir", "Ir", "Ir", "Ir", "Y", "Y"], "cartesian_positions_angstrom": [[2.568, 9.956, -12.261], [5.097, 9.947, -12.263], [2.593, 4.364, -12.158], [5.071, 4.366, -12.151], [1.272, 1.971, -10.73], [1.278, 6.175, -10.378], [3.834, 8.471, -10.408], [3.821, 3.036, -10.19], [3.832, 0.356, -10.189], [3.833, 5.822, -9.883], [1.279, 9.604, -9.872], [1.278, 7.908, -8.35], [1.279, 4.505, -8.346], [1.279, 0.902, -8.329], [2.576, 3.739, -8.251], [3.833, 8.095, -8.248], [5.093, 3.744, -8.244], [5.019, 7.18, -8.242], [2.647, 7.181, -8.241], [3.834, 4.558, -8.196], [3.834, 0.947, -8.169], [5.07, 0.174, -8.191], [2.598, 0.173, -8.191], [2.548, 9.91, -7.086], [0.008, 9.91, -7.086], [1.278, 8.975, -7.072], [3.833, 9.042, -7.073], [2.55, 2.74, -7.038], [1.278, 1.842, -7.06], [5.116, 2.74, -7.039], [1.279, 5.407, -7.033], [3.833, 1.898, -7.018], [2.565, 6.287, -6.983], [5.102, 6.288, -6.982], [3.834, 5.427, -6.945], [1.277, 8.126, -5.759], [1.279, 0.908, -5.764], [3.833, 8.134, -5.752], [2.549, 0.004, -5.76], [5.116, 0.006, -5.76], [2.556, 7.223, -5.742], [5.11, 7.222, -5.741], [3.832, 0.908, -5.753], [1.279, 4.515, -5.732], [2.549, 3.622, -5.732], [0.008, 3.623, -5.732], [3.834, 4.506, -5.705], [1.277, 9.034, -4.482], [0.001, 9.938, -4.483], [2.554, 9.938, -4.483], [3.832, 9.032, -4.482], [2.555, 2.702, -4.468], [5.111, 2.702, -4.469], [1.278, 1.805, -4.474], [1.278, 5.424, -4.466], [2.554, 6.326, -4.459], [3.833, 1.801, -4.47], [5.11, 6.325, -4.458], [3.832, 5.422, -4.454], [3.832, 4.517, -3.194], [3.832, 8.13, -3.194], [3.832, 0.903, -3.194], [1.278, 4.517, -3.194], [1.278, 8.13, -3.194], [1.278, 0.903, -3.194], [0.0, 7.227, -3.194], [0.0, 0.0, -3.194], [0.0, 3.613, -3.194], [2.555, 7.227, -3.194], [2.555, 0.0, -3.194], [2.555, 3.613, -3.194], [0.0, 6.323, -1.916], [0.0, 9.936, -1.916], [0.0, 2.71, -1.916], [2.555, 6.323, -1.916], [2.555, 9.936, -1.916], [2.555, 2.71, -1.916], [1.278, 9.033, -1.916], [1.278, 1.807, -1.916], [1.278, 5.42, -1.916], [3.832, 9.033, -1.916], [3.832, 1.807, -1.916], [3.832, 5.42, -1.916], [1.278, 8.13, -0.639], [1.278, 0.903, -0.639], [1.278, 4.517, -0.639], [3.832, 8.13, -0.639], [3.832, 0.903, -0.639], [3.832, 4.517, -0.639], [2.555, 0.0, -0.639], [2.555, 3.613, -0.639], [2.555, 7.227, -0.639], [5.11, 0.0, -0.639], [5.11, 3.613, -0.639], [5.11, 7.227, -0.639], [2.555, 9.936, 0.639], [2.555, 2.71, 0.639], [2.555, 6.323, 0.639], [0.0, 9.936, 0.639], [0.0, 2.71, 0.639], [0.0, 6.323, 0.639], [3.832, 1.807, 0.639], [3.832, 5.42, 0.639], [3.832, 9.033, 0.639], [1.278, 1.807, 0.639], [1.278, 5.42, 0.639], [1.278, 9.033, 0.639], [3.832, 0.903, 1.916], [3.832, 4.517, 1.916], [3.832, 8.13, 1.916], [1.278, 0.903, 1.916], [1.278, 4.517, 1.916], [1.278, 8.13, 1.916], [0.0, 3.613, 1.916], [0.0, 7.227, 1.916], [0.0, 0.0, 1.916], [2.555, 3.613, 1.916], [2.555, 7.227, 1.916], [2.555, 0.0, 1.916], [0.0, 2.71, 3.194], [0.0, 6.323, 3.194], [0.0, 9.936, 3.194], [2.555, 2.71, 3.194], [2.555, 6.323, 3.194], [2.555, 9.936, 3.194], [1.278, 5.42, 3.194], [1.278, 9.033, 3.194], [1.278, 1.807, 3.194], [3.832, 5.42, 3.194], [3.832, 9.033, 3.194], [3.832, 1.807, 3.194], [2.555, 7.23, 4.461], [-0.001, 7.23, 4.458], [1.277, 8.132, 4.466], [3.831, 4.512, 4.466], [3.832, 8.134, 4.466], [-0.001, 0.001, 4.474], [3.831, 0.9, 4.473], [1.277, 0.901, 4.474], [1.278, 4.51, 4.468], [2.554, 0.001, 4.474], [2.555, 3.605, 4.473], [5.109, 3.605, 4.472], [5.111, 6.32, 5.726], [3.831, 5.41, 5.732], [2.553, 6.32, 5.733], [1.278, 5.409, 5.737], [3.83, 9.046, 5.74], [5.11, 9.939, 5.751], [1.278, 9.044, 5.742], [2.553, 9.939, 5.752], [2.554, 2.694, 5.76], [5.109, 2.695, 5.757], [1.276, 1.79, 5.767], [3.832, 1.791, 5.764], [5.111, 7.25, 6.961], [2.553, 7.249, 6.978], [3.831, 4.512, 7.001], [3.83, 8.141, 7.007], [2.554, 3.598, 7.024], [1.278, 8.14, 7.01], [5.11, -0.002, 7.039], [1.279, 4.51, 7.016], [0.0, 3.596, 7.026], [2.552, -0.003, 7.045], [1.277, 0.888, 7.053], [3.831, 0.892, 7.052], [3.834, 5.474, 8.247], [1.28, 5.452, 8.274], [5.11, 6.335, 8.245], [2.555, 6.345, 8.274], [3.828, 9.05, 8.32], [1.277, 9.047, 8.336], [5.109, 9.901, 8.333], [2.549, 9.914, 8.341], [5.112, 2.674, 8.344], [2.554, 2.673, 8.362], [3.835, 1.796, 8.373], [1.272, 1.773, 8.391], [5.106, 7.373, 9.286], [2.551, 7.372, 9.363], [3.842, 4.534, 9.38], [2.58, 3.766, 9.433], [1.281, 4.517, 9.456], [5.093, 3.74, 9.463], [5.093, 0.042, 9.54], [2.559, 0.067, 9.603], [1.263, 8.017, 9.613], [3.855, 0.861, 9.614], [3.839, 8.05, 9.602], [1.257, 0.843, 9.649], [3.687, 10.093, 11.267], [4.003, 4.261, 11.398], [1.442, 4.721, 11.509], [0.197, 1.718, 11.728], [0.402, 7.45, 12.046], [2.934, 8.695, 13.223], [2.852, 0.512, 13.301], [2.732, 3.21, 13.324], [2.821, 5.957, 13.242], [0.326, 10.055, 14.164], [0.198, 4.538, 14.129], [4.053, 1.845, 15.155], [4.134, 7.253, 15.062], [1.432, 1.853, 15.1], [1.521, 7.385, 15.041], [2.773, 4.579, 16.081], [2.841, 9.985, 16.105], [0.241, 0.519, 17.13], [0.252, 5.953, 17.0], [0.237, 3.206, 17.1], [0.273, 8.636, 17.048], [2.784, 1.87, 17.999], [2.804, 7.284, 17.97], [1.542, 9.942, 18.98], [1.508, 4.632, 18.947], [4.07, 9.938, 18.975], [4.069, 4.657, 18.902], [0.24, 1.822, 19.952], [0.252, 7.303, 19.968], [2.806, 8.651, 20.989], [2.812, 3.267, 20.797], [2.798, 0.475, 20.9], [2.806, 5.902, 20.917], [0.248, 9.967, 22.04], [0.25, 4.555, 21.895]]}}], "notes_on_the_results": {"notes": ["the search could add or remove atoms at the chemical potentials given, as if from a reservoir, and the interface energy includes what that gained; had the two crystals been their only source, with pure elements left over, the same cells would give 4.23 J/m², or less if those elements reacted in turn"]}, "run_times": ["structure search with the learned potential PET-MAD, 3 runs (147 to 226 atoms): 973 to 1,497 s each on 16 vCPUs (AMD EPYC).", "r²SCAN relaxation in our DFT code, 3 runs (147 to 226 atoms): 854 to 1,647 s each on 16 vCPUs (Intel Xeon).", "r²SCAN single point in our DFT code (221 atoms): 551 s on 16 vCPUs (AMD EPYC).", "r²SCAN single point in our DFT code, 2 runs (147 to 226 atoms): 280 to 321 s each on 16 vCPUs (AMD EPYC, Intel Xeon)."]}